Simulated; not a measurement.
{"formula": "NaBa3NbO6", "space_group": "R-3c", "property": "refractive index and optical absorption", "method": {"name": "r²SCAN by independent particles, moved to HSE06's gap, without excitons, local fields, phonons or spin–orbit coupling", "program": "dft", "known_error": "In our tests on 54 crystals with direct gaps over 1.2 eV, it missed the refractive index measured below the gap by 3% on average, while Abbe numbers were about a quarter too high, and absorption near the edge was often only half the measured."}, "notes": ["The onsets share the error of HSE06's gap. In our tests on 35 oxides of early transition metals to which it gave over 4 eV, HSE06's gap was always wider than the measured one, mostly an edge of absorption, by 1.0 eV on average.", "Coordinates of k are in the reciprocal axes of the conventional cell.", "The remaining notes are on the crystal's structure and ground state.", "In a wide-gap oxide of Ti, V, Nb, Ta, Mo or W, the gap in r²SCAN is typically 0 to 15% below the measured edge of absorption, by our tests."], "structure": {"cell": {"a": 10.29, "c": 11.934}, "sites": [["Na", "6a", 0, 0, 0.25], ["Ba", "18e", 0.3525, 0, 0.25], ["Nb", "6b", 0, 0, 0], ["O", "36f", 0.0204, 0.1688, 0.4019]], "relaxed_in": "r²SCAN", "starting_structure": "a calculated one from the Materials Project"}, "values": {"refractive_index_at_long_wavelengths": 1.98, "electronic_permittivity": 3.91, "refractive_index_at_589_nm": 2.02, "refractive_index_at_589_nm_by_polarisation": {"across c": 2.03, "along c": 2.02}, "birefringence_at_long_wavelengths": 0.011, "birefringence_at_589_nm": 0.011, "abbe_number": 30, "onset_of_direct_absorption_at_1_per_μm_eV": 4.8, "onset_above_band_gap_eV": 0.16, "onset_of_direct_absorption_at_10_per_μm_eV": 5.13, "direct_absorption_at_589_nm_per_μm": 0, "efficiency_of_an_ideal_solar_cell_0.5_μm_thick_by_direct_absorption_percent": 0.0}, "ground_state": {"method": "r²SCAN", "program": "dft", "energy_above_hull_meV_per_atom": 0, "magnetic_order": "none"}, "notes_on_the_results": {"notes": ["Every transition is moved up by 1.02 eV, which makes the least direct gap 4.64 eV, as in HSE06. That is also its band gap.", "The transition across r²SCAN's least direct gap, at the zone-boundary point k = (0.5, 0.5, 0), is forbidden or nearly so: its Kane energy 2|p|²/m is under 0.01 eV. The first transition at that point whose mean Kane energy is 1 eV or more lies 1.17 eV higher.", "The polarisations' onsets lie close together: their spread, from where one reaches 1 per μm to where all do, is 0.06 eV.", "Up to 12 eV, the mean ε₂, smoothed, has peaks of 4.7 at 5.8 eV, 5.2 at 6.5 eV, 4.8 at 9.1 eV and 5.0 at 10.4 eV."]}, "run_times": {"this_property": ["HSE06 single point with band energies (22 atoms, 3×3×3 k-mesh, bands at 3 k-points): 35 s on 16 vCPUs (AMD EPYC).", "r²SCAN single point with independent-particle optics, 2 runs (22 atoms, 54 k-points): 36 s (1 k-point for the optics, 81 empty bands) and 23 min (114 empty bands) on 4 vCPUs (AMD EPYC).", "Together these used 1.7 vCPU-hours."]}}